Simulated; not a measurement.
{"formula": "La2AgAu4Ge3", "space_group": "P-4m2", "property": "Mössbauer parameters", "of": {"nucleus": "197Au"}, "method": {"name": "r²SCAN", "program": "dft", "known_error": "Those of linear gold(I) were 11 to 38% too small, and those of square-planar gold(III) up to 1.9 mm/s off, most of all where the measured one is near zero."}, "notes": ["Spin–orbit coupling is left out, which can move the gradients at and beside Au. In our tests it moved some heavy elements' by next to nothing, and Bi's in Bi₂Se₃ by over half.", "The line was fitted to shifts from −1.47 to +2.45 mm/s, so one outside that range may be further off."], "values": {"sites": {"Au1": {"isomer_shift_mm_per_s": null, "quadrupole_splitting_mm_per_s": -1.24, "Vzz_1e21_V_per_m2": -11.7, "asymmetry": 0, "Vzz_axis": "along c"}, "Au2": {"isomer_shift_mm_per_s": null, "quadrupole_splitting_mm_per_s": -0.94, "Vzz_1e21_V_per_m2": -8.83, "asymmetry": 0, "Vzz_axis": "along c"}, "Au3": {"isomer_shift_mm_per_s": null, "quadrupole_splitting_mm_per_s": 1.46, "Vzz_1e21_V_per_m2": 13.7, "asymmetry": 0.23, "Vzz_axis": "at right angles to c"}}}, "structure": {"cell": {"a": 4.483, "c": 10.614}, "sites": [["La", "2g", 0, 0.5, 0.2576], ["Ag", "1a", 0, 0, 0], ["Au", "1c", 0.5, 0.5, 0.5], ["Au", "1d", 0, 0, 0.5], ["Au", "2g", 0, 0.5, 0.8642], ["Ge", "1b", 0.5, 0.5, 0], ["Ge", "2g", 0, 0.5, 0.631]], "relaxed_in": "r²SCAN", "starting_structure": "a calculated one from the Alexandria database"}, "ground_state": {"method": "r²SCAN", "program": "dft", "energy_above_hull_meV_per_atom": 35, "magnetic_order": "none"}, "notes_on_the_results": {"notes": ["The parameters are for atoms at rest. Velocities are for the γ ray of 77.3 keV. The splitting has the sign of eQVzz, for the ground level's tabulated quadrupole moment Q of +547 mb (Stone, IAEA, INDC(NDS)-0833, 2021). A site's number counts its element's sites in the structure's order.", "At Au1 the isomer shift comes out as +2.30 mm/s.", "At Au2 the isomer shift comes out as +2.30 mm/s.", "At Au3 the isomer shift comes out as +3.78 mm/s.", "By Löwdin's projections in the DFT code, Au1's d orbitals hold 9.60 electrons, and dxy + dx²−y² − (dxz + dyz)/2 − dz² is +0.04, with z along the axis of Vzz; Au2's d orbitals hold 9.59 electrons, and dxy + dx²−y² − (dxz + dyz)/2 − dz² is +0.03, with z along the axis of Vzz; Au3's d orbitals hold 9.59 electrons, and dxy + dx²−y² − (dxz + dyz)/2 − dz² is −0.05, with z along the axis of Vzz. These counts move charge from anions to cations, so they compare only between sites with like neighbours, and to about 0.03 electron. A positive imbalance makes Vzz more positive, but uneven p orbitals, which aren't counted, often outweigh it.", "The isomer shift is against a source in Pt, from the density at the nucleus by a straight line that is fitted to the measured shifts of 12 sites. It misses those by nearly a fifth of their range, so the shift isn't given as a value."]}, "run_times": {"this_property": ["r²SCAN single point with electric field gradients (10 atoms, 1,960 k-points): 3.7 min on 4 vCPUs (Intel Xeon).", "r²SCAN single point with electric field gradients on a coarser k-mesh as a check (10 atoms, 864 k-points): 2.6 min on 4 vCPUs (Intel Xeon).", "r²SCAN single point (10 atoms, 432 k-points): 99 s on 4 vCPUs (Intel Xeon).", "Together these used 32 vCPU-minutes."]}}